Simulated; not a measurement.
{"formula": "C2H10K4N2OPbSe4", "space_group": "P-1", "property": "refractive index and optical absorption", "method": {"name": "r²SCAN+rVV10 by independent particles, moved to HSE06's gap, without excitons, local fields, phonons or spin–orbit coupling", "program": "dft", "known_error": "In our tests on 54 crystals with direct gaps over 1.2 eV, it missed the refractive index measured below the gap by 3% on average, while Abbe numbers were about a quarter too high, and absorption near the edge was often only half the measured."}, "notes": ["Local fields, which are strong in a molecule or a molecular ion, would lower the index most along its bonds, and can halve the birefringence, though they hardly changed a carbonate's. If p, d or f levels of Pb form a band edge, spin–orbit coupling mixes them, which can brighten a weak or forbidden transition, though not one that parity forbids, and can shrink the spread between polarisations.", "The onsets share the error of HSE06's gap. In our tests on 150 semiconductors to which it gave 1 to 4 eV, HSE06 missed the measured gap by 0.3 eV on average, and was up to about 1 eV too narrow in ionic ones."], "caution": "The crystal's structure or ground state is in some doubt; see the notes after the results.", "values": {"refractive_index_at_long_wavelengths": 2.04, "electronic_permittivity": 4.15, "refractive_index_at_589_nm": 2.34, "refractive_index_at_589_nm_by_polarisation": {"at 46° from c": 2.19, "at 31° from b": 2.26, "at 44° from a": 2.56}, "birefringence_at_long_wavelengths": 0.063, "birefringence_at_589_nm": 0.368, "abbe_number": null, "onset_of_direct_absorption_at_1_per_μm_eV": 2.23, "onset_above_band_gap_eV": 0.0, "onset_of_direct_absorption_at_10_per_μm_eV": 2.42, "direct_absorption_at_589_nm_per_μm": 0, "efficiency_of_an_ideal_solar_cell_0.5_μm_thick_by_direct_absorption_percent": 17.5}, "structure": {"cell": {"a": 7.989, "b": 8.163, "c": 12.644, "alpha": 92.79, "beta": 102.42, "gamma": 92.9}, "sites": [["K", "2i", 0.0147, 0.2527, 0.066], ["K", "2i", 0.2726, 0.5857, 0.5553], ["K", "2i", 0.2793, 0.3861, 0.8109], ["K", "2i", 0.3475, 0.1285, 0.3542], ["Pb", "2i", 0.2273, 0.6562, 0.2384], ["C", "2i", 0.0451, 0.9195, 0.501], ["C", "2i", 0.4143, 0.0277, 0.9707], ["O", "2i", 0.459, 0.6936, 0.7629], ["N", "2i", 0.1796, 0.9032, 0.598], ["N", "2i", 0.3943, 0.999, 0.8531], ["H", "2i", 0.051, 0.184, 0.5059], ["H", "2i", 0.099, 0.9053, 0.4285], ["H", "2i", 0.1248, 0.9054, 0.6637], ["H", "2i", 0.2644, 1.004, 0.6097], ["H", "2i", 0.2736, 0.0272, 0.8156], ["H", "2i", 0.3115, 0.9561, 0.996], ["H", "2i", 0.405, 0.1575, 0.9957], ["H", "2i", 0.4278, 0.7949, 0.7995], ["H", "2i", 0.4776, 0.0773, 0.8261], ["H", "2i", 0.4637, 0.3602, 0.1799], ["Se", "2i", 0.0382, 0.9061, 0.185], ["Se", "2i", 0.0577, 0.4241, 0.3154], ["Se", "2i", 0.3171, 0.5486, 0.0611], ["Se", "2i", 0.4907, 0.2463, 0.6169]], "relaxed_in": "r²SCAN+rVV10", "starting_structure": "a measured one from the Crystallography Open Database"}, "ground_state": {"method": "r²SCAN+rVV10", "program": "dft", "energy_above_hull_meV_per_atom": 41, "magnetic_order": "none"}, "notes_on_the_results": {"notes": ["Every transition is moved up by 0.56 eV, which makes the least direct gap 2.23 eV, as in HSE06. That is also its band gap.", "The transition across r²SCAN+rVV10's least direct gap, at Γ, is weak: its Kane energy 2|p|²/m is 0.77 eV, as a mean over polarisations. The first transition at that point whose mean Kane energy is 1 eV or more lies 1.98 eV higher.", "Some polarisation reaches 1 per μm at 2.23 eV, and at 2.46 eV all of them do, a spread of 0.23 eV. The first polarisation lies at 46° from c and the last at 48° from c, 86° apart.", "Up to 9 eV, the mean ε₂, smoothed by 0.1 eV, has peaks of 2.8 at 2.9 eV, 3.7 at 4.7 eV, 4.7 at 5.6 eV and 5.4 at 7.2 eV.", "The mean index doesn't rise from 656 nm to 486, where it is 2.22 and 2.13, so it has no Abbe number.", "Sunlight (AM1.5G) offers 10.1 mA/cm² above the band gap of 2.23 eV, of which a film 500 nm thick on a mirror, with no reflection at its front, absorbs 9.9. With only the radiative loss of a perfect absorber with that gap, a film's efficiency would be 17.5%.", "The remaining notes are on the crystal's structure and ground state.", "Spin–orbit coupling narrows the gap in r²SCAN+rVV10 little, if at all. In our tests on such compounds of Pb, Bi or Po, that gap was typically 20 to 30% narrower than HSE06's, which may itself be too wide."]}, "run_times": {"this_property": ["HSE06 single point with band energies (48 atoms, 12 k-points, bands at 6 k-points): 35 s on 32 vCPUs (AMD EPYC).", "r²SCAN+rVV10 single point with independent-particle optics (48 atoms, 24 k-points, 12-point k-mesh for the optics, 310 bands, k·p interpolation between the k-points): 75 s on 16 vCPUs (AMD EPYC).", "r²SCAN+rVV10 single point with independent-particle optics (48 atoms, 24 k-points, 1 k-point for the optics, 72 empty bands): 48 s on 16 vCPUs (AMD EPYC).", "Together these used 51 vCPU-minutes."]}}